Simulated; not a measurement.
{"material": "amorphous SiO₂/largely crystalline HfO₂ with an oxide layer of 75% Li and 25% Dy", "family": "dipole layers between amorphous silica and largely crystalline hafnia", "design": {"dopant": "Li", "codopant": "Dy", "share": 25}, "added_cations_1e14_per_cm2": {"Dy": 1.81, "Li": 5.44}, "method": "Learned potentials made this structure. NEP89 quenched the two films, and PET-MAD relaxed them, and then, with every mass set to 25 u, melted the middle of the stack at 5000 K, held it at 3200 K for 4.5 ps, cooled it to 1400 K in 9 ps and then to 100 K, and relaxed it. r²SCAN in our DFT code at 500 eV (PAW, Γ point, dipole correction) then relaxed it for up to 12 steps, towards 0.12 eV/Å. Atoms tagged 0 stayed where the potentials put them, and those tagged 2 moved as one body. The undoped stacks' and crystalline oxides' values were calculated beforehand in our DFT code, with the same PAW files. A threshold shift is the vacuum step of a blank, which is the same stack with a layer of HfO₂, less this stack's. The learned potential is poor for open 4f shells, so it melted Y in place of Dy, and only the DFT relaxation tells the two apart. There Dy is trivalent, with its 4f electrons held in the core, so their levels are left out of the gap.", "check_against_measurements": "This method missed its check: for six elements, differences between mean shifts were 0.32 V off, where 0.25 was allowed and predicting no change gives 0.44. That supports a large change's direction, and not its size. The other quantities are unchecked. Measured with Dy alone, in other stacks: about −0.25 V from a 1 nm cap, of which an unknown share reached the interface (Van Elshocht et al., Journal of Vacuum Science and Technology B 27, 209, 2009). No measured shift was compared for Li.", "limits": "There is no silicon channel, gate metal or fixed charge, and the layer was put at the interface by hand. The potentials have no explicit long-range electrostatics. PET-MAD's energies favour large dipoles more than r²SCAN's do, so it probably exaggerates differences between layers. The slab's free faces can set its gap. The melt's height is fixed by an assumed volume for each oxide, which the added thickness mostly repeats.", "note": "This is one small glass. Its step scatters from glass to glass by 0.6 to 1.2 V, depending on the layer, so only the mean of many is a prediction. A state's shares are as our DFT code divides it among the atoms, and another division would give other shares.", "caution": "Some of these results are doubtful; see the notes after them.", "zero_of_the_shifts": "The blank only adds HfO₂ to HfO₂, which should shift nothing, yet its vacuum step lies 0.26 ± 0.05 V from that of the stack with no layer, for an unknown cause. So the zero of these shifts is unsure by about that much, and those from the blank were mostly more negative than the measured ones.", "threshold_shift_of_all_cells_V": {"mean": -0.707, "standard_error": 0.075, "cells": 128, "mean_from_the_stack_with_no_layer": -0.443}, "r2SCAN": {"vacuum_step_hafnia_less_silica_eV": -0.013, "slab_gap_eV": 3.979, "highest_filled_state_shares": {"O": 0.92, "Si": 0.01, "Hf": 0.04, "Dy": 0.0, "Li": 0.02}, "lowest_empty_state_shares": {"O": 0.66, "Si": 0.2, "Hf": 0.03, "Dy": 0.04, "Li": 0.07}, "threshold_shift_V": -1.683, "largest_force_left_eV_per_angstrom": 0.084, "dopants": {"Dy": {"effective_coordination_number": 5.66, "oxygen_bond_angstrom": 2.232, "share_of_its_oxygens_on_Si": 0.18, "share_of_its_oxygens_on_Hf": 0.91}, "Li": {"effective_coordination_number": 3.26, "oxygen_bond_angstrom": 1.991, "share_of_its_oxygens_on_Si": 0.56, "share_of_its_oxygens_on_Hf": 0.5}}, "Si_O_Si_bridges": 46, "oxygens_on_one_Si": 5, "O_O_bonds": 0}, "structure_from_the_learned_potentials": {"cell_angstrom": [10.5, 10.5, 28.0], "elements": "O O O O O Si Si O O O O O O O Si O O Si O O O Si Si Si Si O O Si O O O Si O Si O O O O O O O Si O O O Si O Si O O Si Si O O Si O Si O O Si Si O O O Si O Si O O Si O Si O O O O Hf Hf O Hf Hf O O O O O O O O Hf O O Hf Hf O Hf O Hf Hf O O O Hf O Hf Hf O Hf O Hf O O O O Hf O Hf Hf O Hf O Hf O Hf O O O O O O O O O O O O O O O Hf Hf Hf O O O O O O Dy Li Li Li Li Li Li Dy O O", "tags": "00010000110000011110000101110100111110010010011010111110110100111001111021121221221111122221212221111121122211212212122211121112221211222121211211111111111111", "positions_angstrom": [[8.595, 2.858, 5.493], [7.49, 2.323, 7.803], [4.572, 2.184, 8.087], [4.825, 6.742, 11.737], [8.938, 7.068, 8.744], [7.246, 3.088, 6.394], [4.482, 1.883, 6.498], [7.182, 4.684, 6.676], [8.718, 2.973, 12.147], [4.829, 0.31, 9.703], [0.291, 10.341, 8.157], [3.583, 8.041, 6.041], [9.866, 8.601, 6.451], [5.073, 6.066, 6.605], [10.054, 2.414, 6.095], [0.247, 4.577, 12.164], [2.241, 6.27, 12.146], [5.179, 1.911, 9.656], [4.343, 2.459, 10.989], [5.875, 2.416, 5.814], [7.478, 7.368, 6.643], [3.532, 6.531, 6.645], [8.811, 2.454, 8.725], [4.507, 8.355, 12.176], [6.568, 6.095, 7.179], [0.728, 1.945, 11.934], [2.172, 0.399, 10.383], [4.94, 3.1, 12.373], [2.935, 6.519, 8.165], [3.478, 4.974, 10.176], [10.207, 0.818, 5.757], [3.209, 9.513, 6.628], [3.935, 4.412, 12.675], [10.102, 8.873, 11.887], [0.78, 9.797, 12.488], [2.957, 0.691, 12.953], [9.166, 1.169, 9.67], [2.65, 5.409, 5.831], [6.499, 6.269, 8.8], [6.66, 2.468, 10.098], [4.184, 0.282, 6.253], [2.167, 3.931, 6.372], [1.005, 5.731, 9.914], [8.343, 9.506, 8.27], [10.048, 2.59, 7.705], [7.75, 6.564, 9.806], [6.375, 3.812, 12.141], [9.527, 10.202, 9.167], [8.815, 3.672, 9.722], [0.786, 3.398, 5.669], [3.641, 5.652, 11.643], [1.69, 0.579, 12.025], [10.036, 9.271, 10.333], [3.622, 8.822, 10.872], [0.762, 5.955, 11.53], [2.064, 4.099, 8.007], [3.437, 9.96, 9.746], [3.9, 8.333, 13.613], [1.741, 9.798, 6.033], [10.25, 3.103, 12.735], [8.673, 8.107, 7.475], [3.147, 9.31, 8.231], [10.371, 7.258, 11.91], [5.958, 9.208, 12.196], [7.349, 8.283, 12.269], [3.262, 2.797, 5.968], [2.335, 5.307, 9.077], [7.524, 7.864, 10.713], [2.59, 2.385, 15.375], [7.677, 3.643, 11.007], [7.161, 7.206, 13.382], [0.245, 10.005, 6.567], [3.903, 2.667, 22.44], [4.83, 4.256, 16.93], [0.065, 0.924, 16.794], [1.461, 2.666, 22.501], [8.961, 0.923, 18.299], [2.61, 4.416, 22.075], [9.111, 7.915, 20.487], [0.98, 9.526, 17.052], [0.022, 6.165, 20.977], [9.151, 9.671, 22.437], [4.958, 6.162, 18.709], [10.223, 4.501, 16.754], [2.182, 7.741, 16.804], [7.548, 0.826, 16.733], [4.923, 2.376, 13.821], [9.151, 2.67, 22.439], [6.709, 2.668, 22.494], [2.609, 0.915, 22.074], [6.39, 0.918, 20.676], [10.182, 7.875, 16.862], [7.856, 4.417, 22.068], [3.517, 4.369, 18.41], [1.461, 9.664, 22.5], [0.024, 2.667, 20.971], [9.113, 0.924, 20.483], [0.985, 2.781, 16.571], [3.603, 0.946, 18.468], [7.792, 2.647, 18.66], [2.44, 9.742, 18.436], [2.394, 2.578, 18.116], [2.61, 7.914, 22.077], [5.345, 5.896, 15.097], [0.957, 6.189, 17.305], [5.272, 6.168, 20.967], [6.386, 4.418, 20.677], [7.857, 7.917, 22.069], [5.528, 10.067, 15.027], [3.742, 0.702, 14.835], [3.863, 0.918, 20.489], [10.259, 9.686, 18.787], [6.71, 6.168, 22.492], [3.903, 9.67, 22.446], [8.718, 7.921, 18.333], [3.861, 7.922, 20.49], [3.609, 7.894, 18.358], [7.86, 0.918, 22.066], [1.138, 0.917, 20.685], [0.025, 9.665, 20.97], [10.222, 6.128, 18.869], [8.84, 4.386, 18.352], [4.877, 2.646, 18.92], [5.272, 2.667, 20.968], [7.712, 6.144, 18.516], [7.518, 4.448, 16.627], [4.678, 1.023, 16.812], [1.136, 4.418, 20.689], [1.463, 6.165, 22.507], [3.906, 6.168, 22.443], [7.731, 9.667, 18.549], [6.711, 9.668, 22.495], [2.238, 4.725, 16.566], [10.326, 3.09, 14.339], [9.108, 4.424, 20.484], [3.859, 4.422, 20.487], [9.151, 6.167, 22.448], [10.279, 2.714, 18.707], [1.138, 7.912, 20.688], [6.219, 9.678, 16.982], [5.272, 9.668, 20.971], [6.178, 6.133, 16.937], [2.352, 10.089, 15.653], [6.388, 7.919, 20.678], [4.814, 7.993, 16.79], [7.734, 5.359, 10.908], [7.305, 7.916, 16.712], [8.669, 9.24, 12.581], [3.806, 4.361, 15.022], [9.01, 4.217, 15.295], [6.514, 0.058, 13.605], [0.924, 1.84, 9.769], [5.651, 7.7, 14.527], [6.512, 5.678, 12.705], [3.317, 8.349, 15.357], [6.316, 2.606, 17.145], [2.415, 6.12, 18.729], [4.994, 9.704, 18.773]]}, "structure_after_r2SCAN": {"cell_angstrom": [10.5, 10.5, 28.0], "elements": "O O O O O Si Si O O O O O O O Si O O Si O O O Si Si Si Si O O Si O O O Si O Si O O O O O O O Si O O O Si O Si O O Si Si O O Si O Si O O Si Si O O O Si O Si O O Si O Si O O O O Hf Hf O Hf Hf O O O O O O O O Hf O O Hf Hf O Hf O Hf Hf O O O Hf O Hf Hf O Hf O Hf O O O O Hf O Hf Hf O Hf O Hf O Hf O O O O O O O O O O O O O O O Hf Hf Hf O O O O O O Dy Li Li Li Li Li Li Dy O O", "tags": "00010000110000011110000101110100111110010010011010111110110100111001111021121221221111122221212221111121122211212212122211121112221211222121211211111111111111", "positions_angstrom": [[8.595, 2.858, 5.493], [7.49, 2.323, 7.803], [4.572, 2.184, 8.087], [4.788, 6.771, 11.757], [8.938, 7.068, 8.744], [7.246, 3.088, 6.394], [4.482, 1.883, 6.498], [7.182, 4.684, 6.676], [8.699, 2.955, 12.1], [4.856, 0.3, 9.675], [0.291, 10.341, 8.157], [3.583, 8.041, 6.041], [9.866, 8.601, 6.451], [5.073, 6.066, 6.605], [10.054, 2.414, 6.095], [0.234, 4.576, 12.189], [2.238, 6.234, 12.153], [5.2, 1.901, 9.636], [4.347, 2.462, 10.925], [5.875, 2.416, 5.814], [7.478, 7.368, 6.643], [3.532, 6.531, 6.645], [8.811, 2.454, 8.725], [4.487, 8.395, 12.107], [6.568, 6.095, 7.179], [0.716, 1.965, 11.767], [2.152, 0.403, 10.252], [4.96, 3.073, 12.314], [2.935, 6.519, 8.165], [3.498, 4.996, 10.148], [10.207, 0.818, 5.757], [3.209, 9.513, 6.628], [3.929, 4.366, 12.581], [10.081, 8.868, 11.867], [0.747, 9.843, 12.416], [2.969, 0.701, 12.726], [9.15, 1.162, 9.658], [2.65, 5.409, 5.831], [6.499, 6.269, 8.8], [6.676, 2.462, 10.08], [4.184, 0.282, 6.253], [2.167, 3.931, 6.372], [1.005, 5.71, 9.92], [8.343, 9.506, 8.27], [10.048, 2.59, 7.705], [7.752, 6.561, 9.803], [6.37, 3.838, 12.108], [9.527, 10.202, 9.167], [8.824, 3.679, 9.7], [0.786, 3.398, 5.669], [3.646, 5.654, 11.623], [1.658, 0.593, 11.876], [10.019, 9.241, 10.308], [3.613, 8.809, 10.791], [0.759, 5.944, 11.534], [2.064, 4.099, 8.007], [3.45, 9.974, 9.708], [3.777, 8.51, 13.498], [1.741, 9.798, 6.033], [10.241, 3.057, 12.621], [8.673, 8.107, 7.475], [3.147, 9.31, 8.231], [10.387, 7.26, 11.908], [5.949, 9.201, 12.131], [7.32, 8.253, 12.252], [3.262, 2.797, 5.968], [2.335, 5.307, 9.077], [7.524, 7.865, 10.694], [2.481, 2.193, 15.134], [7.669, 3.672, 10.984], [7.112, 7.205, 13.382], [0.245, 10.005, 6.567], [3.657, 2.504, 22.161], [4.638, 4.142, 16.698], [-0.111, 0.764, 16.513], [1.215, 2.504, 22.221], [8.775, 0.786, 18.026], [2.364, 4.253, 21.796], [8.865, 7.753, 20.207], [0.768, 9.363, 16.778], [-0.224, 6.002, 20.697], [8.905, 9.508, 22.157], [4.73, 6.029, 18.447], [10.02, 4.333, 16.5], [1.963, 7.576, 16.539], [7.391, 0.687, 16.473], [4.914, 2.311, 13.737], [8.905, 2.508, 22.16], [6.463, 2.505, 22.214], [2.364, 0.753, 21.795], [6.144, 0.756, 20.396], [9.968, 7.711, 16.58], [7.61, 4.255, 21.788], [3.283, 4.198, 18.153], [1.215, 9.502, 22.22], [-0.222, 2.505, 20.691], [8.867, 0.761, 20.203], [0.806, 2.61, 16.231], [3.366, 0.793, 18.202], [7.559, 2.497, 18.384], [2.212, 9.587, 18.163], [2.18, 2.418, 17.838], [2.364, 7.752, 21.797], [5.212, 5.763, 14.819], [0.734, 6.025, 17.035], [5.026, 6.006, 20.687], [6.14, 4.256, 20.397], [7.611, 7.754, 21.789], [5.507, 9.939, 14.837], [3.662, 0.457, 14.617], [3.617, 0.756, 20.209], [10.038, 9.516, 18.496], [6.464, 6.006, 22.213], [3.657, 9.508, 22.167], [8.516, 7.759, 18.06], [3.616, 7.759, 20.21], [3.392, 7.739, 18.085], [7.614, 0.756, 21.787], [0.892, 0.754, 20.405], [-0.22, 9.503, 20.69], [9.986, 5.984, 18.587], [8.628, 4.215, 18.08], [4.652, 2.482, 18.634], [5.026, 2.505, 20.688], [7.487, 5.969, 18.242], [7.317, 4.285, 16.339], [4.505, 0.831, 16.582], [0.89, 4.256, 20.41], [1.217, 6.003, 22.228], [3.66, 6.006, 22.164], [7.524, 9.521, 18.304], [6.465, 9.506, 22.215], [2.026, 4.557, 16.282], [10.31, 2.914, 14.22], [8.862, 4.261, 20.204], [3.613, 4.259, 20.207], [8.905, 6.004, 22.168], [10.044, 2.543, 18.448], [0.892, 7.749, 20.408], [6.042, 9.537, 16.804], [5.026, 9.506, 20.691], [5.978, 5.977, 16.713], [2.212, 9.938, 15.423], [6.142, 7.756, 20.398], [4.604, 7.854, 16.508], [7.79, 5.362, 10.877], [7.094, 7.762, 16.483], [8.65, 9.21, 12.566], [3.615, 4.169, 14.83], [8.806, 4.064, 15.085], [6.635, 0.062, 13.598], [1.01, 1.845, 9.507], [5.519, 7.771, 14.522], [6.246, 5.636, 13.239], [3.077, 8.161, 15.151], [6.106, 2.45, 16.86], [2.186, 5.948, 18.452], [4.758, 9.528, 18.522]]}, "notes_on_the_results": {"known_limit": "Where our DFT code holds a lanthanide's 4f shell in the core, it uses pslibrary's PAW files with an added f projector. That projector was set by agreement with VASP, so a repeat in VASP isn't wholly independent. "}, "run_times": ["melt and quench of 2 cells with the learned potential PET-MAD, 64 runs (158 atoms): 2,567 to 4,824 s each on 4 vCPUs (AMD EPYC, Intel Xeon).", "r²SCAN relaxation in our DFT code, 128 runs (158 atoms): 110 to 700 s each on 16 vCPUs (AMD EPYC, Intel Xeon).", "HSE06 single point in our DFT code, 4 runs (158 atoms): 462 to 659 s each on 16 vCPUs (AMD EPYC)."]}